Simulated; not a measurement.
{"formula": "C19H9F6O3P", "space_group": "R-3c", "property": "point defect", "of": {"defect": "O vacancy"}, "method": {"name": "HSE06 supercell at one k-point, with the atoms held where r²SCAN+rVV10 left them after a search in PBEsol, and corrected for its size", "program": "VASP 6.6.1, with our DFT code for the band gap and the permittivities, and pydefect 0.10.1 for the correction", "known_error": "Seven anion vacancies' levels were 0.5 eV from measured ones on average."}, "notes": ["Charges from +2 to −2 were calculated, in a supercell of 76 atoms whose images lie 9.2 Å apart. There, at one mean-value k-point, away from Γ, VASP relaxed 13 defect structures with PBEsol, and then, with r²SCAN+rVV10, the best at each charge that the defect held. A relaxation stops, often at its first step in the second functional, once it is predicted to gain under 4 meV more in the first or 8 meV in the second, and that gain is counted. One that runs out of steps may have up to 50 meV left. The size correction (after Kumagai and Oba) uses a static permittivity of 2.9 to 4.7 by axis.", "The remaining notes are on the crystal's structure and ground state.", "In a crystal of molecules, the gap in r²SCAN+rVV10 was typically 35 to 45% narrower than by G₀W₀ in our tests."], "caution": "Some of these results are doubtful; see the notes after them.", "structure": {"cell": {"a": 12.756, "c": 16.429}, "sites": [["C", "6a", 0, 0, 0.25], ["C", "18e", 0.1088, 0, 0.25], ["C", "18e", 0.3227, 0, 0.25], ["C", "36f", 0.0067, 0.4513, 0.9122], ["C", "36f", 0.1075, 0.2181, 0.7481], ["H", "18e", 0.4077, 0, 0.25], ["H", "36f", 0.0783, 0.5289, 0.5914], ["P", "6b", 0, 0, 0], ["O", "18e", 0.7828, 0, 0.25], ["F", "36f", 0.0511, 0.1192, 0.057]], "relaxed_in": "r²SCAN+rVV10", "starting_structure": "a measured one from the Crystallography Open Database"}, "values": {"host_band_gap_eV": 2.58, "stable_charges": [0], "transition_levels": []}, "ground_state": {"method": "r²SCAN+rVV10", "program": "our DFT code", "energy_above_hull_meV_per_atom": 194, "magnetic_order": "none"}, "notes_on_the_results": {"notes": ["VASP then ran HSE06 on two of the defect's structures and on the perfect cell, with the atoms held. Those are the states that were stable in r²SCAN or might become so, and the hybrid hasn't tested any other charge. The valence-band top is the perfect cell's highest level, moved by r²SCAN's step from its k-point to the true top, and the gap of 2.6 eV is HSE06's by our DFT code.", "The defect is neutral at every Fermi level, with no level found in the gap. No positive state was found to be stable in the gap. No negative state was found to be stable in the gap (though −1 misses by under 0.01 eV).", "Counting from the valence-band top, the study from r²SCAN+rVV10's energies, in the same gap, has no level in the gap.", "At a charge of 0, its 2 nearest C (at first 1.37 Å away) move about 0.25 Å inwards, and two C have formed a bond of 1.53 Å.", "HSE06 often makes so wide a gap too narrow, by a few tenths of an eV or, in the widest, by over 2 eV, so levels may lie further from one edge or both than is given, and one just inside the true gap may be missed.", "The remaining notes are on the crystal's structure and ground state.", "Its volume ends 5% smaller than in the measured structure from which it began. The calculation leaves out thermal and zero-point expansion."]}, "run_times": {"this_property": ["Our DFT code, r²SCAN single point, 2 runs (76 atoms): 17 s (54 k-points) and 19 s (3×3×3 k-mesh) on 16 vCPUs (Intel Xeon).", "Our DFT code, r²SCAN single point with band energies, 3 runs (76 atoms): from 14 s (32 k-points, bands at 4 k-points) to 22 s (3×3×3 k-mesh, bands at 24 k-points) on 16 vCPUs (Intel Xeon), summing to 57 s.", "Our DFT code, HSE06 single point (76 atoms, 3×3×3 k-mesh): 2.5 min on 32 vCPUs (Intel Xeon).", "Our DFT code, r²SCAN DFPT Γ-point phonons, permittivity and Born charges with their ground state (76 atoms, 3×3×3 k-mesh, further k-points of its own for the field's response): 5.1 min on 16 vCPUs (Intel Xeon).", "pydefect, finite-size charge corrections, 13 runs: 2 to 4 s each on 4 vCPUs, summing to 37 s.", "Its runs, timed or not, include those on the perfect crystal, and the semilocal search for the defect's structures."]}}